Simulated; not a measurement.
{"reaction": "[AlMe2I]2 → 2 AlMe2I", "what": "Splitting the dimer of iododimethylaluminium, in the gas", "ligands": {"Me": "methyl"}, "about": "Each species is calculated as one uncharged molecule in vacuum, in its lowest form found, whatever its form in a real solid, liquid or vapour. Molecules are chosen to fill series, and some have never been made.", "series": ["Splitting the dimer of MMe2I, in the gas", "Splitting the dimer of AlIZ2, in the gas", "Splitting the dimer of AlMe2Z, in the gas"], "method": {"program": "The DFT code, in Gaussian basis sets, with all electrons and scalar relativity (X2C).", "structures": "Shapes, conformers and spins were searched with the learned potential OrbMol-v2. The lowest few of each spin were then relaxed in PBE0-D3(BJ), which also gave the harmonic vibrations. That used x2c-TZVPPall on C and H, and the energies' basis on other atoms.", "energies": "Single points on those structures, each with a search for lower electronic states, in x2c-TZVPPall (quadruple zeta from K on) with added diffuse functions, and with no counterpoise correction. Open shells are unrestricted, and so is a singlet where that lowers it. Each species has the spin that is lowest in ωB97M-V, which is the main method. ωB97M(2) is a double hybrid.", "CCSD(T)": "On restricted Hartree–Fock orbitals, in x2c-TZVPPall, plus MP2's change on going to x2c-QZVPPall with added diffuse functions. Hf to Hg instead have cc-pwCVTZ-PP and cc-pwCVQZ-PP, with core potentials. The valence is correlated, with any shells just under it, and the rest is frozen. It isn't extrapolated to a complete basis.", "thermal_terms": "An ideal gas at 1 bar, of rigid rotors with PBE0-D3(BJ)'s unscaled harmonic vibrations. The entropy of modes under about 100 cm⁻¹ is damped by Grimme's formula. Only one conformer counts, so entropies and free energies of floppy molecules are rough. All the methods share these terms, and the spin–orbit shift.", "charges_and_bond_orders": "Intrinsic charges and spin populations come from the DFT code's own form of intrinsic atomic orbitals, and bond orders are Wiberg–Mayer indices in similar orbitals.", "spin_orbit_coupling": "Its shift is that of self-consistent two-component PBE0, in a triple-zeta basis with spin–orbit core potentials on heavy atoms. A light degenerate radical has its first-order lowering instead, and a free F, Cl or Br atom has its hydride's shift plus that lowering (an atom's from the DFT code's built-in PBE atom)."}, "check_against_measurements": "On 20 measured enthalpies of splitting dimers (halides of Li, Na, K, Al, Ga, In, Sn and Fe, and Al2Me6), ωB97M-V is off by a mean of 5 kJ/mol (3.1%), and passes the marks that were set beforehand. Its changes between like molecules are 14% off, and 28 of the 28 clear ones have the right sign. The other methods' mean errors are PBE0-D3(BJ) 3.7%, r²SCAN-D4 3.7%, ωB97M(2) 2.9%, CCSD(T) 1.5% on 12. CCSD(T)'s leaves out 2 cases with a free Cu atom or opposed spins, withheld by a rule made after this check showed that such values can be far off.", "check_of_the_search": "Of 139 random reactions that were searched again, with 2.5 times the effort and other random starts, 0 of 263 species and 2 of 32 saddles came out over 4 kJ/mol lower. The largest fall in a barrier was 41 kJ/mol (13%). The reaction enthalpies moved by a mean of 0.1 kJ/mol (0.04%). That leaves out 1 whose repeat hadn't ended.", "products_less_reactants": {"enthalpy_at_298_K_kJ_per_mol": {"ωB97M-V": 113.8, "PBE0-D3(BJ)": 121.5, "r²SCAN-D4": 112.7, "ωB97M(2)": 109.6, "CCSD(T)": 112.6}, "agreement": "The 5 values agree on its sign. They span 12 kJ/mol, or 10% of ωB97M-V's.", "its_parts_kJ_per_mol": {"ωB97M-V electronic energy": 119.5, "spin–orbit shift": -0.2, "PBE0-D3(BJ) zero-point energy": -5.3, "heating to 298 K": -0.2}, "PBE0-D3(BJ)_entropy_at_298_K_J_per_mol_K": 200, "ωB97M-V_Gibbs_energy_at_1_bar_kJ_per_mol": {"298 K": 54, "500 K": 14, "700 K": -25}, "D3(BJ)_dispersion's_part_of_PBE0's_value_kJ_per_mol": 24.4}, "ceilings_on_the_rate": {"method": "A rough ceiling, as no path was searched: the equilibrium constant, times the rate at which the two products would rejoin if every collision of hard spheres 5 Å across did so, and at most kT/h. A barrier to rejoining, a change of spin or the need to line up makes the real rate lower, perhaps by powers of ten. It's the forward rate alone, in the high-pressure limit, so a small molecule at a reactor's pressure can be far slower, and a surface far faster. The rates aren't checked against measurements, and an error of 10 kJ/mol changes one 8-fold at 300 °C. The methods share their entropies, whose error can be tenfold too, and isn't in the spread.", "200 °C": {"log10_of_the_rate_per_s": {"ωB97M-V": 7.2, "PBE0-D3(BJ)": 6.3, "r²SCAN-D4": 7.3, "ωB97M(2)": 7.7, "CCSD(T)": 7.3}, "spread_across_methods_in_powers_of_ten": 1.3, "in_ωB97M-V": {"set_by": "the products' parting", "ΔH_kJ_per_mol": 111, "log10_of_the_prefactor_of_exp(−ΔH/RT)_per_s": 19.5}}, "300 °C": {"log10_of_the_rate_per_s": {"ωB97M-V": 9.3, "PBE0-D3(BJ)": 8.6, "r²SCAN-D4": 9.4, "ωB97M(2)": 9.7, "CCSD(T)": 9.4}, "spread_across_methods_in_powers_of_ten": 1.1, "in_ωB97M-V": {"set_by": "the products' parting", "ΔH_kJ_per_mol": 110, "log10_of_the_prefactor_of_exp(−ΔH/RT)_per_s": 19.3}}, "400 °C": {"log10_of_the_rate_per_s": {"ωB97M-V": 10.8, "PBE0-D3(BJ)": 10.2, "r²SCAN-D4": 10.9, "ωB97M(2)": 11.1, "CCSD(T)": 10.9}, "spread_across_methods_in_powers_of_ten": 0.9, "in_ωB97M-V": {"set_by": "the products' parting", "ΔH_kJ_per_mol": 108, "log10_of_the_prefactor_of_exp(−ΔH/RT)_per_s": 19.2}}}, "species": [{"species": "[AlMe2I]2", "name": "iododimethylaluminium dimer", "formula": "C4H12Al2I2", "spin": "singlet", "starts_relaxed": {"by the learned potential": 48, "by DFT, until clearly higher": 2}, "in_PBE0-D3(BJ)": {"bonds_to_the_centre": [{"ligand": "Me", "count": 4, "distances_Å": {"Al–C": 1.946}, "bond_order": 0.84, "relaxed_force_constant_N_per_m": 234, "ligand's_intrinsic_charge_e": -0.36}, {"ligand": "I", "count": 2, "binds": "bridging", "distances_Å": {"Al–I": [2.703, 2.706]}, "sum_of_those_bonds'_orders": 1.24, "ligand's_intrinsic_charge_e": -0.11}], "angles_degrees": {"C–Al–C": [128], "C–Al–I": [107], "I–Al–I": [96]}, "distance_between_the_centres_Å": 3.623, "bond_order_between_the_centres": 0.05, "centre's_charge_e": {"intrinsic": 0.84, "Bader": 2.25}, "dipole_moment_D": 0.0, "highest_filled_level_eV": -7.42, "orbital_gap_eV": 6.91, "zero_point_energy_kJ_per_mol": 382.2, "entropy_at_298_K_J_per_mol_K": 542, "strongest_harmonic_infrared_bands_[cm⁻¹,km/mol]": [[222, 84], [269, 79], [719, 303], [726, 288], [1217, 96]], "atoms_Å": "Al 0.000 0.000 0.000; C 1.472 -0.729 1.043; H 1.122 -1.526 1.705; H 2.254 -1.144 0.405; H 1.925 0.046 1.668; C -1.632 0.842 0.643; H -2.206 0.151 1.267; H -2.273 1.160 -0.181; H -1.402 1.723 1.248; I 1.080 1.665 -1.834; Al 0.360 -0.257 -3.596; C 2.000 -1.102 -4.215; H 2.579 -0.418 -4.842; H 2.634 -1.410 -3.382; H 1.777 -1.991 -4.812; C -1.099 0.464 -4.662; H -0.742 1.258 -5.324; H -1.888 0.882 -4.034; H -1.545 -0.314 -5.287; I -0.741 -1.912 -1.765"}}, {"species": "AlMe2I", "name": "iododimethylaluminium", "formula": "C2H6AlI", "spin": "singlet", "starts_relaxed": {"by the learned potential": 16, "by DFT, until clearly higher": 1}, "in_PBE0-D3(BJ)": {"bonds_to_the_centre": [{"ligand": "Me", "count": 2, "distances_Å": {"Al–C": 1.942}, "bond_order": 0.84, "relaxed_force_constant_N_per_m": 236, "ligand's_intrinsic_charge_e": -0.36}, {"ligand": "I", "count": 1, "distances_Å": {"Al–I": 2.496}, "bond_order": 1.08, "relaxed_force_constant_N_per_m": 155, "ligand's_intrinsic_charge_e": -0.24}], "angles_degrees": {"C–Al–C": [126], "C–Al–I": [117, 118]}, "centre's_charge_e": {"intrinsic": 0.97, "Bader": 2.25}, "dipole_moment_D": 2.17, "highest_filled_level_eV": -7.33, "orbital_gap_eV": 6.35, "zero_point_energy_kJ_per_mol": 188.4, "entropy_at_298_K_J_per_mol_K": 371, "strongest_harmonic_infrared_bands_[cm⁻¹,km/mol]": [[310, 40], [682, 46], [721, 80], [744, 176], [1216, 43]], "atoms_Å": "Al 0.000 0.000 0.000; C -1.184 -0.502 -1.456; H -2.005 -1.138 -1.123; H -0.638 -1.022 -2.248; H -1.620 0.395 -1.908; C 1.758 0.802 -0.196; H 2.182 0.637 -1.189; H 2.458 0.420 0.551; H 1.691 1.883 -0.042; I -0.821 -0.345 2.332"}}], "notes_on_the_results": {"remarks": ["The dimer is bridged by 2 I."]}, "run_times": ["search over shapes, conformers and spins, with the learned potential OrbMol-v2, 2 runs (10 to 20 atoms): 23 to 206 s each on 4 vCPUs (AMD EPYC, Intel Xeon).", "PBE0-D3(BJ) relaxations and vibrations, in the DFT code (20 atoms): 463 s on 8 vCPUs (AMD EPYC).", "single points in four functionals, with PBE0's charges and bond orders, in the DFT code (20 atoms): 232 s on 8 vCPUs (AMD EPYC).", "PBE0-D3(BJ) relaxations and vibrations, in the DFT code (10 atoms): 108 s on 4 vCPUs (AMD EPYC).", "single points in four functionals, with PBE0's charges and bond orders, in the DFT code (10 atoms): 80 s on 4 vCPUs (AMD EPYC).", "PBE0 single points without and with spin–orbit coupling, in the DFT code (20 atoms): 26 s on 8 vCPUs (AMD EPYC).", "CCSD(T) in a triple-zeta basis, and MP2 in a quadruple-zeta one, in the DFT code (20 atoms): 21 s on one H200.", "PBE0 single points without and with spin–orbit coupling, in the DFT code (10 atoms): 8 s on 4 vCPUs (AMD EPYC).", "CCSD(T) in a triple-zeta basis, and MP2 in a quadruple-zeta one, in the DFT code (10 atoms): 24 s on 16 vCPUs (AMD EPYC)."]}